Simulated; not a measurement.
{"formula": "BeS", "space_group": "F-43m", "property": "an insulator's quasiparticle gap, as photoemission measures it", "method": {"name": "G₀W₀, starting from the crystal as relaxed in r²SCAN", "program": "dft", "settings": {"start": "HSE06"}, "as_run": ["G₀W₀ from HSE06, by the DFT code, on the structure that r²SCAN relaxed in the DFT code, with the screening's full dependence on frequency and without spin–orbit coupling or phonons."], "by_quantity": ["band gap, least direct gap: G₀W₀ from HSE06"], "in_general": "One step of many-body perturbation theory corrects a starting functional's band edges for screened exchange and correlation. Excitons, phonons and spin–orbit coupling, which usually lower absorption edges, are left out. Started from r²SCAN it averaged 0.1 eV above 24 simple solids' measured gaps, and started from HSE06 0.3, scattering by 0.2. From r²SCAN, shallow filled d levels left gaps too narrow, by 1.4 eV in CuCl and 0.5 in ZnO, probably partly because our basis is incomplete. The DFT code calculates the quasiparticle levels. Our own scripts extrapolate them in plane waves and k-points, interpolate the corrections onto the crystal's denser bands, and for heavy atoms may estimate spin–orbit coupling from its effect in r²SCAN."}, "notes": ["G₀W₀ from HSE06, by the DFT code, on the structure that r²SCAN relaxed in the DFT code, with the screening's full dependence on frequency and without spin–orbit coupling or phonons."], "structure": {"cell": {"a": 4.869}, "sites": [["Be", "4a", 0, 0, 0], ["S", "4c", 0.25, 0.25, 0.25]], "relaxed_in": "r²SCAN", "starting_structure": "a measured one from the Crystallography Open Database"}, "values": {"band_gap_by_G₀W₀_from_HSE06_in_eV": 5.04, "least_direct_gap_by_G₀W₀_from_HSE06_in_eV": 7.77, "excess_of_the_least_direct_gap_over_the_band_gap_by_G₀W₀_from_HSE06_in_eV": 2.73}, "notes_on_the_results": {"notes": ["Band gap by G₀W₀: 5.04 eV, indirect, from Γ to X. The least direct gap is 7.77 eV, at a point near k = (0.1, 0.04, 0.01). Here k is in the reciprocal axes of the conventional cell.", "In HSE06, G₀W₀'s two edge states lie 4.09 eV apart. With bare exact exchange in place of HSE06's exchange and correlation they would lie 10.2 eV apart, so screening takes back 5.2 eV. The quasiparticles' weights Z are 0.81 at the top and 0.84 at the bottom.", "Convergence: 216 k-points, with the screening and the empty bands cut off at 100 eV, give an unconverged 4.73 eV. Extrapolating the mesh, from 64 and 216 points, changes that by +0.02 eV. Extrapolating the basis, by runs with harder PAW files and cutoffs of up to 600 eV on a coarser mesh, from r²SCAN, changes it by +0.29 eV. The numerical error is about ±0.06 eV, mostly from the basis."], "on_the_method": {"caveats": ["The numerical error is about ±0.06 eV, mostly from the basis."], "uncertainty_of_the_calculation": {"band gap": "0.06 eV"}}}, "run_times": {"this_calculation": ["G₀W₀@HSE06 quasiparticle energies with their ground state, 2 runs (2 atoms, 70 bands, 100 eV screening cutoff): 20 s (6×6×6 k-mesh) and 28 s (4×4×4 k-mesh) on 4 vCPUs.", "G₀W₀@r²SCAN quasiparticle energies with their ground state, 4 runs (2 atoms, 16 k-points): from 2 s (70 bands, 100 eV screening cutoff) to 52 s (968 bands, 600 eV screening cutoff) on 4 vCPUs, summing to 87 s.", "r²SCAN single point with band energies (2 atoms, 7×7×7 k-mesh, bands at 13 k-points): 1 s on 4 vCPUs (AMD EPYC).", "Together these used 9.1 vCPU-minutes."]}}